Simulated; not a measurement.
{"formula": "K2B10O14(OH)4·H2O", "space_group": "P-1", "property": "orbital make-up of the electronic states", "method": {"name": "r²SCAN, with Löwdin's projections of the states", "program": "our DFT code", "known_error": "In our tests on 61 crystals, our DFT code and VASP agreed within 0.05 eV on a centre and 1 point on a share nine times in ten, but another choice of orbitals often changes a share by 10 to 60% of itself, and typically moves a centre by 0.1 eV, or by 0.3 for an early metal's d and 0.7 for a metal's p."}, "notes": ["Our DFT code projects the states on free atoms' orbitals, made orthogonal by Löwdin's method, and our own script averages over energy, so counts and shares are approximate.", "A shell's centre is the mean energy of the middle 80% of its filled states, over all its element's atoms, and its marks are the means around their 10% and 90% points. Its count includes its share of the bonds, so a formally empty shell has one too.", "What a shell has below the lowest energy that is counted, as in the 2s bands of N, O and F, is left out, so its count can be short.", "Energies are from the valence-band top, and states are counted down to −12 eV, or −17 for K 3p. A shell may have gaps between its marks, so its centre is a mean and needn't be a level. Weight in a distant band can pull a mark far out, and the centre too.", "The shares of the highest filled and the lowest empty state are means over any states that are degenerate with them. Those within 0.3 eV can differ, since a flatter band nearby can outweigh that state.", "The remaining notes are on the crystal's structure and ground state.", "The gap in r²SCAN is typically 20 to 30% too narrow, by our tests."], "caution": "Some of these results are doubtful; see the notes after them.", "values": {"filled_shells": {"K 3p": {"electrons_per_atom": 6.0, "centre_eV": -10.59, "lower_mark_eV": -10.8, "upper_mark_eV": -10.3}, "H 1s": {"electrons_per_atom": 0.4, "centre_eV": -6.25, "lower_mark_eV": -7.9, "upper_mark_eV": -3.4}, "B 2p": {"electrons_per_atom": 1.1, "centre_eV": -4.68, "lower_mark_eV": -7.3, "upper_mark_eV": -2.1}, "O 2p": {"electrons_per_atom": 4.9, "centre_eV": -2.87, "lower_mark_eV": -7.2, "upper_mark_eV": -0.5}}, "shares_within_0.3_eV_of_the_valence_band_top_percent": {"O 2p": 97, "B 2p": 2, "the rest": 1}, "shares_within_0.3_eV_of_the_conduction_band_bottom_percent": {"H 1s": 10, "B 2p": 3, "O 2p": 2, "the rest": 85}, "shares_of_the_highest_filled_state_percent": {"O 2p": 98, "B 2p": 1, "the rest": 1}, "shares_of_the_lowest_empty_state_percent": {"H 1s": 10, "B 2p": 2, "O 2p": 1, "the rest": 87}}, "structure": {"cell": {"a": 7.57, "b": 9.22, "c": 11.737, "alpha": 99, "beta": 106.55, "gamma": 91.22}, "sites": [["K", "2i", 0.021, 0.4549, 0.2412], ["K", "2i", 0.4331, 0.247, 0.7121], ["H", "2i", 0.056, 0.8058, 0.6046], ["H", "2i", 0.082, 0.9335, 0.788], ["H", "2i", 0.127, 0.3826, 0.4948], ["H", "2i", 0.2245, 0.8131, 0.788], ["H", "2i", 0.2426, 0.1135, 0.1355], ["H", "2i", 0.3607, 0.919, 0.0345], ["B", "2i", 0.0755, 0.8333, 0.4407], ["B", "2i", 0.0846, 0.1464, 0.9744], ["B", "2i", 0.0953, 0.8326, 0.2349], ["B", "2i", 0.1285, 0.6671, 0.0559], ["B", "2i", 0.2738, 0.0154, 0.4083], ["B", "2i", 0.3152, 0.5565, 0.5553], ["B", "2i", 0.3211, 0.4516, 0.0542], ["B", "2i", 0.4575, 0.2444, 0.4047], ["B", "2i", 0.4921, 0.7469, 0.9766], ["B", "2i", 0.4969, 0.6484, 0.767], ["O", "2i", 0.001, 0.738, 0.9773], ["O", "2i", 0.0132, 0.7803, 0.3209], ["O", "2i", 0.0135, 0.7627, 0.5167], ["O", "2i", 0.048, 0.105, 0.8542], ["O", "2i", 0.0989, 0.8361, 0.7466], ["O", "2i", 0.1712, 0.7065, 0.176], ["O", "2i", 0.1967, 0.456, 0.469], ["O", "2i", 0.1975, 0.9571, 0.4867], ["O", "2i", 0.2012, 0.5493, 1.0008], ["O", "2i", 0.2123, 0.0745, 0.0496], ["O", "2i", 0.2451, 0.9475, 0.2936], ["O", "2i", 0.3444, 0.558, 0.6754], ["O", "2i", 0.3723, 0.4518, 0.1737], ["O", "2i", 0.3821, 0.3517, 0.9755], ["O", "2i", 0.3841, 0.1433, 0.4566], ["O", "2i", 0.4061, 0.2514, 0.2856], ["O", "2i", 0.408, 0.6577, 0.5134], ["O", "2i", 0.4227, 0.7392, 0.8559], ["O", "2i", 0.4435, 0.8436, 0.0609]], "relaxed_in": "r²SCAN", "starting_structure": "a measured one from the Crystallography Open Database"}, "ground_state": {"method": "r²SCAN", "program": "our DFT code", "energy_above_hull_meV_per_atom": 0, "magnetic_order": "none"}, "notes_on_the_results": {"notes": ["The highest energy at which K 3p holds most of the states is −10.32 eV, and the next band begins 1.50 eV above that.", "The rest of the states lies in shells that aren't named, such as most elements' outer s, or in no orbital, as between the atoms. At the conduction-band bottom it is so large that the named shells are a poor description. Most metals' empty p shells aren't projected on, so their neighbours' counts and shares take in part of that weight."]}, "run_times": {"this_property": ["Our DFT code, r²SCAN single point with density of states (74 atoms, 36 k-points, 240-point k-mesh for the density of states): 4.9 min on 16 vCPUs (AMD EPYC)."]}}